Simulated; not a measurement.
{"formula": "Ba3ZrIr2O9", "space_group": "P6_3/mmc", "property": "lattice thermal conductivity", "of": {"temperature_K": 300}, "method": {"name": "the phonons' Boltzmann equation with three-phonon, four-phonon and isotope scattering but none by electrons, and wave-like tunnelling between branches, on forces from r²SCAN", "program": "The DFT code, phono3py 4.13 and FourPhonon 1.3, with our own scripts for the force constants", "known_error": "In our test of r²SCAN near 300 K on 44 crystals that are bonded in three dimensions, it lay typically 13% above single crystals' measured values and 50% above polycrystals', and one in ten was off by a factor of 2. None of those was a metal or a magnet, or held hydrogen."}, "notes": ["The crystal is taken as perfectly ordered, and any mixing of its elements on one kind of site, as in a solid solution, would usually lower the conductivity, and greatly if their masses differ widely.", "The conductivity is a mean over directions, for the perfect lattice as it is at 0 K, whether or not that survives to this temperature.", "The force constants were fitted to the forces in 44 randomly displaced supercells, without the long-range forces of Born charges, which need a gap.", "In r²SCAN the crystal has no gap, or one of under 0.1 eV. Heat that electrons carry, which is most of a good metal's, is left out, and so is their scattering of phonons. In our test, InAs, InSb and black phosphorus, whose calculated gaps are under 0.1 eV, came within 13% of their measured conductivities. Cu, TiC and θ-TaN came within 15% of the lattice's part in published calculations that have that scattering, but W was 4 times as high. Al was about 2 to 3.5 times as high as published even without it. TiN, HfN, TaC and NbC, which were checked for their high values, were 4 to 9 times as high as published lattice parts.", "The strongest bonds set the cubic forces' share, which says little of a loosely held atom.", "The carriers' medians are weighted by the heat that each mode carries, and that of the free path needn't be the product of the other two. These medians follow whichever modes still carry the heat, so more scattering can raise them.", "Branches are counted from the lowest at each wavevector.", "The phonons' mesh has 147 wavevectors, and a listed mode's share of the heat is that of all its equivalent wavevectors together. The modes nearest Γ also stand for the longer waves that the mesh misses, so their shares, and those of the lowest frequencies, depend on the mesh.", "Tunnelling between branches is in the conductivity, and is left out of the shares of the heat and of the medians.", "An element's sites are numbered in the order in which the structure lists them.", "The heat capacity and the diffusivity too are the vibrations' alone.", "The supercells' electrons are smeared by 0.2 eV, which weakens any anomaly that comes from the Fermi surface.", "Wavevectors q are in the reciprocal axes of the conventional cell.", "The values leave out spin–orbit coupling.", "The remaining notes are on the crystal's structure and ground state.", "The ground state's two gaps alone don't show whether spin–orbit coupling has inverted the bands."], "caution": "The crystal's structure or ground state is in some doubt; see the notes after the results.", "values": {"conductivity_W_per_m_K": 4.6, "conductivity_by_axis_W_per_m_K": {"a": 4.5, "b": 4.5, "c": 4.8}, "isotopically_pure_conductivity_W_per_m_K": 4.7, "conductivity_in_100_nm_grains_W_per_m_K": 3.2, "conductivity_by_axis_within_one_100_nm_grain_W_per_m_K": {"a": 3.1, "b": 3.1, "c": 3.4}, "frequency_below_which_heat_is_carried_in_100_nm_grains_cm-1": {"50%": 65, "90%": 268}, "percent_of_heat_by_the_lowest_three_branches_in_100_nm_grains": 42, "lattice_thermal_diffusivity_mm2_per_s": 1.9, "isochoric_heat_capacity_MJ_per_m3_K": 2.41, "heat_carriers": {"median_free_path_nm": 35, "median_speed_km_per_s": 2.6, "median_lifetime_ps": 14, "percent_of_heat_capacity_that_carries_half_the_heat": 0.82}, "frequency_below_which_heat_is_carried_cm-1": {"50%": 57, "90%": 205}, "percent_of_heat_by_frequency_cm-1": {"0 to 50": 28, "50 to 100": 49, "100 to 150": 9, "150 to 200": 4, "200 to 250": 3, "250 to 300": 3, "over 300": 5}, "percent_of_heat_by_branch": {"1": 16, "2": 18, "3": 15, "4": 5, "5": 16, "6": 1, "7 to 90": 30}, "modes_that_carry_the_most_heat": [{"branch": 5, "at": "q = (1/7, 0, 1/3)", "equivalent_wavevectors": 12, "frequency_cm-1": 64, "speed_km_per_s": 4.6, "lifetime_ps": 17, "percent_of_heat": 10.8}, {"branch": 3, "at": "q = (1/7, 0, 0)", "equivalent_wavevectors": 6, "frequency_cm-1": 50, "speed_km_per_s": 4.9, "lifetime_ps": 24, "percent_of_heat": 10.5}, {"branch": 2, "at": "q = (1/7, 0, 1/3)", "equivalent_wavevectors": 12, "frequency_cm-1": 36, "speed_km_per_s": 2.8, "lifetime_ps": 22, "percent_of_heat": 5.1}, {"branch": 5, "at": "q = (0, 0, 1/3)", "equivalent_wavevectors": 2, "frequency_cm-1": 44, "speed_km_per_s": 5.4, "lifetime_ps": 31, "percent_of_heat": 5.0}, {"branch": 2, "at": "q = (1/7, 0, 0)", "equivalent_wavevectors": 6, "frequency_cm-1": 28, "speed_km_per_s": 2.9, "lifetime_ps": 29, "percent_of_heat": 4.3}, {"branch": 1, "at": "q = (1/7, 0, 1/3)", "equivalent_wavevectors": 12, "frequency_cm-1": 36, "speed_km_per_s": 2.8, "lifetime_ps": 17, "percent_of_heat": 4.2}, {"branch": 1, "at": "q = (1/7, 0, 0)", "equivalent_wavevectors": 6, "frequency_cm-1": 28, "speed_km_per_s": 2.9, "lifetime_ps": 23, "percent_of_heat": 3.6}, {"branch": 2, "at": "q = (1/7, 1/7, 1/3)", "equivalent_wavevectors": 12, "frequency_cm-1": 52, "speed_km_per_s": 2.5, "lifetime_ps": 14, "percent_of_heat": 2.1}], "heat_capacity_weighted_anharmonic_linewidth_percent_of_frequency": 1.4, "cubic_forces_at_classical_thermal_displacements_percent_of_harmonic": 16, "four_phonon_percent_of_heat_carrying_phonons_scattering": 6, "tunnelling_percent_of_conductivity": 7}, "structure": {"cell": {"a": 5.81, "c": 14.306}, "sites": [["Ba", "2b", 0, 0, 0.25], ["Ba", "4f", "1/3", "2/3", 0.0939], ["Zr", "2a", 0, 0, 0], ["Ir", "4f", "1/3", "2/3", 0.664], ["O", "6h", 0.506, 0.012, 0.25], ["O", "12k", 0.1703, 0.3406, 0.583]], "relaxed_in": "r²SCAN", "starting_structure": "a calculated one from the Materials Project"}, "ground_state": {"method": "r²SCAN", "program": "dft", "energy_above_hull_meV_per_atom": 0, "magnetic_order": "none"}, "notes_on_the_results": {"notes": ["The conductivity would be 7% higher without four-phonon scattering, and unchanged in the relaxation-time approximation.", "Our own correction for the longest sound waves, which phono3py's mesh samples poorly, gives 17% of the conductivity.", "The grains' walls are taken to scatter every phonon. The conductivity in grains includes 0.33 W/(m K) of tunnelling, which was calculated again with the walls' scattering added to the modes' widths. The values by axis within one grain include tunnelling.", "Tunnelling isn't calculated again for the mean values without four-phonon scattering and with one isotope of each element, but is held at 0.32 W/(m K).", "By the fitted force constants, the lowest optical mode at Γ is 61 cm⁻¹, moving the atoms mostly perpendicular to c, with 43% of its kinetic energy on Ba (43% on Ba2), 24% on Ir, 17% on O (15% on O2) and 16% on Zr; and the lowest mode of the waves that double the cell, at A, is 33 cm⁻¹, moving the atoms mostly perpendicular to c, with 42% of its kinetic energy on Ba (28% on Ba2 and 14% on Ba1), 34% on Ir and 15% on O (10% on O2). Under 40 cm⁻¹ the fit can be off by tens of cm⁻¹, and can hide a weak instability. A mode can be low because its atoms are heavy, so these shares needn't show which atom is held most loosely.", "A separate calculation of its harmonic spectrum, by frozen waves, found no imaginary mode at its own wavevectors.", "The remaining notes are on the crystal's structure and ground state.", "The ground state's bands, in r²SCAN, touch or overlap only slightly, and that functional can close a real gap."]}, "run_times": {"this_property": ["Drawing of randomly displaced supercells: 2 s on 4 vCPUs (AMD EPYC).", "r²SCAN single point, 48 runs: from 41 s (90 atoms, 18 k-points) to 5.1 min (150 atoms, 36 k-points) on 16 vCPUs (AMD EPYC), summing to 77 min.", "phono3py and FourPhonon, phonon Boltzmann transport with three-phonon scattering and randomly sampled four-phonon processes, after a fit of force constants to given forces (30 atoms, 147 three-phonon q-points): 2.4 min on 16 vCPUs (Intel Xeon).", "Together these used 21 vCPU-hours."]}}